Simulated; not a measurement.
{"formula": "P4O10", "space_group": "I-43m", "property": "relaxed structure and ground state", "method": {"name": "BLYP", "program": "dft", "in_general": "The crystal is relaxed with density functional theory in a plane-wave PAW code, using BLYP, a GGA functional, with spin. DFT starts from a learned potential's guess (PET-MAD or PET-OMat) where that lies near the starting structure, and from the starting structure too where the guess goes far. A few collinear magnetic orders are tried wherever a moment survives, and the relaxation keeps the starting symmetry unless such an order lowers it. All this is at 0 K, for perfectly ordered crystals, without zero-point energy, spin–orbit coupling, a Hubbard U or long-range dispersion forces."}, "notes": ["Its formula, as written here, counts as 2 formula units."], "caution": "Some of these results are doubtful; see the notes after them.", "values": {"volume_Å3_per_atom": 20.78, "density_g_per_cm3": 1.62, "formation_energy_eV_per_atom": -1.898, "band_gap_eV": 5.55, "least_direct_gap_eV": 5.64, "magnetic_order": "none"}, "structure": {"cell": {"a": 8.349}, "sites": [["P", "8c", 0.121, 0.121, 0.121], ["O", "8c", 0.2214, 0.2214, 0.2214], ["O", "12e", 0.2146, 0, 0]], "relaxed_in": "BLYP", "starting_structure": "a measured one from the Crystallography Open Database", "before_relaxation": {"space_group": "R3c", "cell": {"a": 10.229, "c": 13.526}, "sites": [["P", "6a", 0, 0, 0], ["P", "18b", 0.0152, 0.1641, 0.1688], ["O", "6a", 0, 0, 0.3883], ["O", "18b", 0.0169, 0.1468, 0.0515], ["O", "18b", 0.0275, 0.2974, 0.207], ["O", "18b", 0.1417, 0.0169, 0.7004]]}}, "measured": ["The calculation began from the structure of COD 2310555 (Cruickshank, Acta Crystallographica 17, 677, 1964)."], "notes_on_the_results": {"notes": ["Relaxed P₄O₁₀ (its formula unit is taken as P₂O₅): space group I-43m, 14 atoms in the primitive cell, 20.78 Å³ per atom, 1.62 g/cm³", "The crystal began in space group R3c with 28 atoms in the primitive cell, and ended within 0.03 Å of this higher symmetry.", "Neighbours: P has 4 O (1 at 1.45 and 3 at 1.63 Å). O1 has 1 P at 1.45 Å. O2 has 2 P at 1.63 Å (123° apart).", "The strongest bonds, judged by their lengths, form separate P₄O₁₀ groups, and the shortest contact between those is O–O at 3.33 Å.", "DFT ends in this structure both from the starting structure and from a learned potential's guess.", "Formation energy: −1.898 eV per atom, from black P (space group Cmce; measured enthalpies usually start from red P or else from white P, which lies higher) and O₂ molecules.", "Magnetism: no moments survive from a start with parallel spins.", "Band gap (BLYP): 5.55 eV, indirect, from H to Γ. The least direct gap is 5.64 eV, at Γ."], "on_the_method": {"caveats": ["Its layers, chains or molecules are all but unbound in this functional, so its volume probably depends on where the relaxation stopped."]}}, "run_times": {"this_calculation": ["BLYP single point, 3 runs (spin-polarised): from 11 s (28 atoms, 3×3×3 k-mesh) to 14 s (14 atoms, 32 k-points) on 4 vCPUs, summing to 37 s.", "BLYP relaxation, 4 runs: from 4 s (14 atoms, 32 k-points, 2 steps) to 78 s (28 atoms, 3×3×3 k-mesh, 12 steps) on 4 vCPUs, summing to 1.9 min.", "BLYP relaxation, 3 runs (28 atoms, 2 steps): from 4 s (3×3×3 k-mesh) to 7 s (80 k-points) on 16 vCPUs (AMD EPYC), summing to 18 s.", "BLYP single point with band energies, 2 runs (14 atoms, 32 k-points): 11 s (bands at 4 k-points) and 15 s (bands at 20 k-points) on 4 vCPUs (Intel Xeon).", "Together these used 16 vCPU-minutes."]}}